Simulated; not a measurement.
{"formula": "InGa3Sb4", "space_group": "P-43m", "property": "surface energy and band edges", "of": {"face": "(2 1 0)", "termination": "half a plane of InGa, with Sb at 0.62 Å beneath it as cut"}, "method": {"name": "r²SCAN+rVV10 on a slab, with HSE06 for the band edges that are marked so", "program": "dft", "known_error": "In our tests on ten faces, ionisation energies were on average 0.4 eV off in HSE06 and 0.8 in r²SCAN, and up to 1.1 and 1.7 too low (MgO), and seven faces' affinities 0.3 and 0.4 eV off on average, and up to 0.9 and 1.2; the surface energy is untested."}, "notes": ["The band edges are the crystal's own, and leave out the face's states in the gap.", "The cut leaves half of one plane on each side, and a face that ends in a whole plane can have very different values.", "The cut breaks 7.0 Ga–Sb (2.66 Å) and 2.3 In–Sb (2.78 Å) bonds per nm², for the two new faces together.", "The slab is bare and stoichiometric. A learned potential (PET-OMat) chose its cut and starting positions, from which r²SCAN+rVV10 relaxed it, with its middle held. A reconstruction may have been missed.", "The remaining notes are on the crystal's structure and ground state.", "With spin–orbit coupling a gap in r²SCAN+rVV10 is usually too narrow, so it needn't be nearer the real one than the gap without."], "caution": "Some of these results are doubtful; see the notes after them.", "values": {"surface_energy_J_per_m2": 0.85, "ionisation_energy_eV": 4.56, "electron_affinity_eV": 4.37, "ionisation_energy_hse06_eV": 4.69, "electron_affinity_hse06_eV": 4.16, "filled_surface_states_above_valence_top_eV": 0.22, "tensile_surface_stress_averaged_over_directions_N_per_m": 0.9, "outer_atoms_move_out_from_slab_middle_A": {"In": -0.78, "Ga": -1.08}}, "structure": {"cell": {"a": 6.211}, "sites": [["In", "1a", 0, 0, 0], ["Ga", "3c", 0, 0.5, 0.5], ["Sb", "4e", 0.2583, 0.2583, 0.2583]], "relaxed_in": "r²SCAN+rVV10", "starting_structure": "an ordered model of a disordered alloy, made by putting other elements into a structure from the Materials Project or the Crystallography Open Database and relaxing it with the learned potential PET-OMat", "slab": {"atoms": 96, "thickness_A": 16.7, "surface_cell": {"a": 12.42, "b": 13.89, "gamma": 90.0}}}, "ground_state": {"method": "r²SCAN+rVV10", "program": "dft", "energy_above_hull_meV_per_atom": 14, "magnetic_order": "none"}, "notes_on_the_results": {"notes": ["Relaxing forms new In–Ga bonds of 2.75 Å.", "It moves In atoms by up to 1.6 Å, so the values are of a face that has rearranged, and may no longer end as it was cut.", "The values leave out spin–orbit coupling, which takes the crystal's gap from 0.19 to 0.00 eV, and can move both band edges. If it inverts the bands, the real face may have states that cross the gap.", "Another cut of this face gives 0.8 J/m², as the mean of its two sides.", "Another cut of this face, which the learned potential puts about as low or lower, wasn't calculated to the end or failed a check.", "The remaining notes are on the crystal's structure and ground state.", "In r²SCAN+rVV10, a gap as narrow as this crystal's is often half the real one, or less."]}, "run_times": {"this_property": ["The learned potential PET-OMat, first guess at the structure, which DFT may not use (8 atoms): 8 s on 4 vCPUs (Intel Xeon).", "The learned potential PET-OMat, screening and relaxations of candidate slabs, 3 runs (at most 128 atoms): from 75 s (1 face) to 5.4 min (9 faces) on 16 vCPUs (AMD EPYC), summing to 8.2 min.", "r²SCAN+rVV10 single point, 17 runs: from 14 s (24 atoms, 25 k-points, cell with vacuum) to 6.7 min (96 atoms, 20 k-points, cell with vacuum) on 16 vCPUs (AMD EPYC), summing to 30 min.", "r²SCAN+rVV10 single point, 6 runs: from 11 s (8 atoms, 150 k-points) to 76 s (8 atoms, 864 k-points) on 4 vCPUs (AMD EPYC), summing to 3.2 min.", "r²SCAN+rVV10 relaxation in a fixed cell, 9 runs (cell with vacuum): from 11 s (24 atoms, 16 k-points, 4 steps) to 6.7 min (96 atoms, 9 k-points, 6 steps) on 16 vCPUs (AMD EPYC), summing to 20 min.", "r²SCAN+rVV10 single point with band energies, 4 runs (cell with vacuum): from 26 s (32 atoms, 25 k-points, bands at 11 k-points) to 8.5 min (96 atoms, 20 k-points, bands at 14 k-points) on 16 vCPUs (AMD EPYC), summing to 16 min.", "r²SCAN+rVV10 single point with band energies, 2 runs (8 atoms, bands at 1 k-point): 5 s (54 k-points) and 6 s (5×5×5 k-mesh) on 4 vCPUs (AMD EPYC).", "HSE06 single point with band energies, 2 runs (8 atoms, 54 k-points, bands at 2 k-points): 25 to 32 s each on 16 vCPUs (AMD EPYC).", "HSE06 single point, 2 runs (24 atoms, cell with vacuum): 8.1 min (9 k-points) and 9.9 min (6 k-points) on 16 vCPUs (AMD EPYC).", "HSE06 single point, 2 runs (64 atoms, 4 k-points, cell with vacuum): 72 min to 2.5 h each on 32 vCPUs.", "Together these used 145 vCPU-hours.", "These runs were for 5 cuts of its faces together."]}}